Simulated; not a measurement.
{"material": "amorphous Ge₃₉Si₁₀Te₃₁Se₂₀", "family": "selector and phase-change alloys", "design": {"base": "Ge", "second": "Si", "second_percent": 10, "third": "Se", "third_percent": 20, "fourth": "Te", "fourth_percent": 31}, "nominal_atomic_percent": {"Ge": 39.0, "Se": 20.0, "Si": 10.0, "Te": 31.0}, "method": "One cell of this glass, which learned potentials quenched from the melt and DFT then relaxed. One cell's values scatter about the glass's. The melts were cooled under a load, which was chosen to bring six trial glasses near their measured densities. So fast a quench leaves more disorder than a real glass has, and the composition may really crystallise or unmix. VASP then calculated the cells in r²SCAN+rVV10 at one k-point, without spin. A cell counts as relaxed if no force is over 0.15 eV/Å. A learned potential proposes how the ions follow a strain or a field, and directions in which it slides are pinned. That can leave one cell's modulus a fifth too high. The moduli are Voigt's averages, an upper bound. Neighbours are counted within 0.4 Å of the sum of their covalent radii but not across four-membered rings, and their means are over the atoms. The mean bond length averages each kind of bond's median. The formation energy is from the elements' crystals and molecules, whose runs had their own cutoff and k-meshes, with no correction. The electrons' responses are plain r²SCAN's. The spectrum is of independent electrons on a finer mesh, with the empty bands raised by HSE06's shift. Tauc's line is fitted where α is 100,000 to 400,000 per cm. The index is at 1550 nm, from that spectrum alone. The index leaves out the defects' absorption, below the Tauc gap or under 0.25 eV in r²SCAN. A nearly gapless cell's index can be a fifth from the others'.", "check_against_measurements": {"summary": "Against measurements on chalcogenide films and glasses, this method's mean error, and its root-mean-square error in a change, were: density 3% low and 4% (32 cases, and 1 with no value); Young's modulus 14% low and 20% (32 cases); index 7% high and 11% (18 cases); dielectric constant κ 4% high and 24% (8 cases, and 2 with no value); Tauc gap 22% low and 29% (27 cases). Over amorphous materials of all sorts, they were 1% high and 2% for 50 bond lengths, and 1% high and 13% for 53 coordination numbers. Between like materials the Tauc gap did no better than predicting no change. There were too few cases to judge dielectric constant κ. No formation energy or thermal conductivity was compared.", "properties": {"density": {"bar": "met", "least_change_taken_as_resolved": "10%"}, "Young's modulus": {"bar": "missed, with an error in a change of 20%, against a bar of 13% and 44% for predicting no change", "least_change_taken_as_resolved": "22%"}, "refractive index": {"bar": "missed, with an error in a change of 11%, against a bar of 3.5% and 22% for predicting no change", "least_change_taken_as_resolved": "13%"}, "mean bond length": {"bar": "missed, with an error in a change of 2.7% among films, against a bar of 2% and 22% for predicting no change", "least_change_taken_as_resolved": "4%"}, "mean coordination number": {"bar": "missed, with an error in a change of 13% (15% among films), against a bar of 10% and 69% for predicting no change", "least_change_taken_as_resolved": "17%"}}, "failed": {"Tauc gap, between like materials": "an error in a change of 29%, against a bar of 9% and 24% for predicting no change"}}, "atoms_in_the_cell": {"Ge": 39, "Se": 20, "Si": 10, "Te": 31}, "density_g_per_cm3": 4.726, "youngs_modulus_gpa": 23.616, "mean_coordination": 2.98, "mean_bond_length_angstrom": 2.56, "formation_energy_ev_per_atom": -0.034, "static_dielectric_constant": 16.37, "refractive_index": 3.514, "tauc_gap_ev": 1.004, "bulk_modulus_gpa": 17.922, "shear_modulus_gpa": 9.223, "electronic_dielectric_constant": 10.729, "hse06_gap_between_levels_at_gamma_ev": 1.151, "failures": [], "structure_from_the_learned_potential": {"cubic_cell_side_angstrom": 14.434, "positions_angstrom": {"Ge": [[14.194, 4.14, 7.916], [5.685, 11.758, 13.794], [2.279, 11.653, 0.979], [0.783, 6.915, 12.635], [9.348, 12.527, 9.378], [5.841, 8.754, 9.857], [2.229, 2.26, 10.095], [11.784, 7.605, 0.382], [9.422, 1.745, 3.247], [2.337, 9.343, 5.175], [2.595, 0.945, 0.048], [8.169, 14.112, 6.23], [0.568, 2.13, 6.762], [11.097, 1.521, 6.708], [10.239, 6.313, 2.077], [10.157, 4.152, 12.162], [0.662, 4.475, 4.194], [14.023, 8.492, 14.128], [8.868, 6.621, 8.994], [11.293, 6.389, 8.214], [12.978, 10.533, 5.189], [13.573, 5.606, 11.217], [11.724, 9.391, 10.941], [4.484, 4.796, 0.553], [2.744, 14.356, 8.934], [6.223, 0.906, 5.509], [7.191, 2.121, 2.151], [7.894, 6.841, 12.718], [1.203, 9.422, 1.243], [7.929, 11.971, 7.295], [10.394, 9.309, 7.525], [4.107, 0.159, 6.695], [6.812, 2.947, 14.152], [3.524, 8.599, 0.95], [3.143, 4.962, 4.788], [1.339, 1.561, 12.357], [14.242, 5.791, 6.05], [6.961, 8.66, 4.686], [5.265, 11.221, 9.451]], "Se": [[3.183, 11.468, 13.153], [6.361, 4.227, 7.3], [8.69, 8.31, 1.832], [6.166, 9.539, 12.731], [5.396, 6.1, 12.919], [11.706, 13.72, 13.4], [0.504, 13.786, 11.829], [13.613, 12.758, 4.276], [8.408, 6.681, 5.178], [5.505, 11.915, 7.164], [4.617, 2.242, 10.729], [2.254, 5.045, 13.585], [8.181, 5.07, 10.769], [4.903, 0.41, 14.021], [6.505, 4.08, 3.386], [8.727, 13.638, 0.902], [1.345, 13.764, 1.334], [0.65, 10.569, 6.771], [11.361, 11.154, 1.881], [9.521, 10.605, 13.324]], "Si": [[10.131, 0.69, 14.298], [7.077, 3.182, 5.405], [0.778, 12.699, 5.837], [4.405, 8.156, 13.131], [7.306, 6.331, 7.112], [4.485, 0.198, 11.732], [10.41, 12.268, 0.147], [0.857, 3.937, 0.605], [2.642, 13.109, 11.54], [10.33, 9.438, 0.725]], "Te": [[13.814, 2.163, 4.489], [5.553, 8.128, 7.078], [8.682, 1.64, 12.464], [0.238, 8.787, 3.57], [13.692, 10.409, 12.441], [5.705, 0.187, 3.072], [2.54, 2.67, 2.008], [3.084, 2.762, 6.657], [13.727, 2.72, 13.463], [2.632, 11.515, 9.562], [11.566, 11.639, 8.09], [11.764, 3.746, 8.752], [8.946, 10.373, 5.481], [2.113, 6.966, 6.564], [9.689, 3.427, 5.296], [1.522, 4.831, 9.727], [8.557, 9.12, 9.765], [8.811, 4.918, 0.034], [13.343, 7.683, 9.351], [2.846, 13.441, 4.692], [4.278, 6.705, 2.491], [4.602, 10.785, 2.01], [11.292, 2.225, 1.512], [11.152, 7.077, 12.355], [13.946, 5.43, 2.044], [2.658, 8.163, 11.305], [6.39, 13.107, 11.013], [9.046, 0.806, 8.456], [10.154, 14.014, 4.534], [0.224, 14.174, 7.889], [11.892, 6.812, 5.67]]}}, "structure_relaxed_by_dft": {"cubic_cell_side_angstrom": 14.484, "positions_angstrom": {"Ge": [[14.233, 4.091, 7.833], [5.556, 11.814, 13.893], [2.356, 11.691, 0.866], [0.856, 6.882, 12.657], [9.496, 12.658, 9.525], [5.869, 8.715, 10.021], [2.234, 2.402, 10.297], [11.839, 7.619, 0.216], [9.447, 1.635, 3.258], [2.247, 9.495, 5.264], [2.509, 0.919, 0.08], [8.314, 14.097, 6.157], [0.548, 2.145, 6.55], [11.196, 1.601, 6.798], [10.402, 6.309, 1.986], [10.12, 4.198, 12.117], [0.44, 4.584, 4.181], [14.113, 8.49, 14.12], [8.835, 6.46, 8.907], [11.439, 6.577, 8.57], [12.987, 10.702, 5.041], [13.78, 5.718, 11.047], [12.142, 9.276, 10.728], [4.549, 4.842, 0.693], [2.433, 0.556, 8.691], [6.225, 0.745, 5.522], [7.2, 2.008, 2.181], [7.959, 6.904, 12.741], [1.239, 9.483, 1.201], [8.242, 11.994, 7.374], [10.663, 9.297, 8.038], [4.598, 14.116, 7.252], [6.823, 2.972, 14.285], [3.594, 8.645, 1.016], [2.949, 4.962, 4.702], [1.265, 1.55, 12.474], [14.126, 5.877, 6.098], [6.926, 8.847, 4.982], [5.304, 11.175, 9.607]], "Se": [[3.172, 11.594, 13.147], [6.286, 4.093, 7.328], [8.909, 8.332, 1.953], [6.204, 9.564, 12.853], [5.466, 6.149, 13.13], [11.65, 13.791, 13.332], [0.509, 13.84, 11.863], [13.878, 12.894, 4.253], [8.095, 6.652, 5.156], [5.812, 11.721, 7.266], [4.654, 2.214, 10.638], [2.328, 5.106, 13.708], [8.068, 5.082, 10.838], [4.79, 0.447, 13.958], [6.532, 3.989, 3.424], [8.716, 13.665, 0.828], [1.436, 13.771, 1.473], [0.41, 10.615, 6.833], [11.475, 11.235, 1.766], [9.488, 10.614, 13.377]], "Si": [[10.07, 0.696, 14.268], [7.053, 3.045, 5.445], [0.769, 12.764, 6.023], [4.434, 8.209, 13.262], [7.124, 6.262, 7.161], [4.418, 0.144, 11.648], [10.411, 12.311, 0.067], [0.836, 4.001, 0.578], [2.47, 13.661, 10.666], [10.419, 9.472, 0.68]], "Te": [[13.646, 2.271, 4.379], [5.405, 8.139, 7.217], [8.567, 1.684, 12.497], [0.222, 8.9, 3.537], [13.609, 10.535, 12.612], [5.615, 0.131, 3.031], [2.442, 2.669, 2.028], [3.048, 2.754, 6.236], [13.729, 2.847, 13.466], [2.698, 11.425, 9.524], [11.738, 11.764, 8.294], [11.819, 3.661, 8.771], [9.245, 10.166, 5.794], [2.038, 6.986, 6.481], [9.661, 3.383, 5.273], [1.65, 4.852, 9.577], [8.565, 8.937, 9.915], [8.866, 4.956, 0.013], [14.212, 7.937, 9.505], [3.046, 13.284, 5.199], [4.364, 6.779, 2.583], [4.57, 10.84, 2.122], [11.227, 2.24, 1.444], [11.245, 7.038, 12.223], [13.926, 5.522, 1.957], [2.695, 8.253, 11.432], [6.391, 13.098, 11.099], [9.096, 0.792, 8.462], [10.248, 13.938, 4.443], [14.374, 14.38, 7.869], [11.772, 6.911, 5.893]]}}, "run_times": ["melt and quench on a learned NEP in LAMMPS, and an anneal on PET-MAD-S 1.6, 6 runs (100 atoms): 1,511 to 1,551 s each on 4 vCPUs (AMD EPYC).", "r²SCAN+rVV10 relaxation in VASP, 6 runs (100 atoms): 465 to 1,020 s each on 16 vCPUs (AMD EPYC, Intel Xeon).", "r²SCAN response to a field in VASP, 3 runs (100 atoms): 1,201 to 2,413 s each on 16 vCPUs (AMD EPYC, Intel Xeon).", "r²SCAN+rVV10 force constants in VASP, 3 runs (100 atoms): 588 to 713 s each on 16 vCPUs (AMD EPYC).", "r²SCAN+rVV10 elastic constants in VASP, 6 runs (100 atoms): 674 to 1,163 s each on 16 vCPUs (AMD EPYC, Intel Xeon).", "HSE06 levels in VASP, 4 runs (100 atoms): 156 to 191 s each on 16 vCPUs (AMD EPYC, Intel Xeon).", "r²SCAN optical spectrum in VASP, 4 runs (100 atoms): 417 to 704 s each on 16 vCPUs (AMD EPYC, Intel Xeon).", "r²SCAN response to a field in VASP, with no result: 6,408 s on 16 vCPUs (AMD EPYC)."]}